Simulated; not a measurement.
{"formula": "La2PdZn2", "space_group": "C2/m", "property": "electric field gradients and quadrupole couplings", "method": {"name": "r²SCAN", "program": "our DFT code", "known_error": "In our tests on 74 crystals, 83 quadrupole couplings of various elements lay typically 10% from the measured ones, and within 25% four times in five, though small ones can be far off."}, "notes": ["The gradients are for atoms at rest. Vzz is the tensor's principal value of largest size. A coupling is the size of eQVzz/h, for the isotope's tabulated quadrupole moment Q (Stone, IAEA, INDC(NDS)-0833, 2021). A site's number counts its element's sites in the structure's order.", "The gradient at Pd is what is left of large parts that cancel. In our repeats of gradients over 0.3 × 10²¹ V/m² that passed our other checks, our DFT code's and VASP's sizes differed by over a quarter at 3 of 36 sites of Pd and 12 of 55 of Pt."], "caution": "Some of these results are doubtful; see the notes after them.", "values": {"sites": {"La1": {"Vzz_1e21_V_per_m2": 4.62, "asymmetry": 0.77, "Vzz_axis": "at 56° to its shortest bond (to Pd)", "isotope": "139La", "quadrupole_coupling_size_MHz": 23.0, "highest_NQR_line_MHz": 4.62}, "La2": {"Vzz_1e21_V_per_m2": 8.21, "asymmetry": 0.25, "Vzz_axis": "towards a neighbouring Zn", "isotope": "139La", "quadrupole_coupling_size_MHz": 40.9, "highest_NQR_line_MHz": 8.71}, "Pd": {"Vzz_1e21_V_per_m2": 11.7, "asymmetry": 0.02, "isotope": "105Pd", "quadrupole_coupling_size_MHz": 187, "highest_NQR_line_MHz": 56.1}, "Zn1": {"Vzz_1e21_V_per_m2": 3.17, "asymmetry": 0.8, "isotope": "67Zn", "quadrupole_coupling_size_MHz": 9.36, "highest_NQR_line_MHz": 2.56}, "Zn2": {"Vzz_1e21_V_per_m2": 4.69, "asymmetry": 0.8, "isotope": "67Zn", "quadrupole_coupling_size_MHz": 13.8, "highest_NQR_line_MHz": 3.78}}}, "structure": {"cell": {"a": 10.229, "b": 4.658, "c": 11.012, "beta": 114.91}, "sites": [["La", "4i", 0.0131, 0, 0.3372], ["La", "4i", 0.204, 0, 0.1164], ["Pd", "4i", 0.2717, 0, 0.6554], ["Zn", "4i", 0.3527, 0, 0.444], ["Zn", "4i", 0.4997, 0, 0.1132]], "relaxed_in": "r²SCAN", "starting_structure": "a calculated one from the Alexandria database"}, "ground_state": {"method": "r²SCAN", "program": "our DFT code", "energy_above_hull_meV_per_atom": 34, "magnetic_order": "none"}, "notes_on_the_results": {"notes": ["At Pd, Zn1 and Zn2, a coarser mesh of k-points may change the gradient by up to a quarter, or by 0.04 × 10²¹ V/m² where it is small.", "Where the asymmetry is near 1, Vzz's sign and axis say little."]}, "run_times": {"this_property": ["Our DFT code, r²SCAN single point with electric field gradients, 2 runs (10 atoms): 29 s (864 k-points) and 54 s (1,728 k-points) on 16 vCPUs (AMD EPYC)."]}}